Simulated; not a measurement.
{"formula": "Tm3Co2Ge4", "space_group": "C2/m", "property": "magnetic moments under pressure", "method": {"name": "r²SCAN, from cells of slightly less and more volume with the shape and atoms relaxed, at 0 K", "program": "our DFT code", "known_error": "In our tests of r²SCAN on three strongly magnetic metals, the net moment's fall with pressure was within 12% of the measured one in two of them, but three times too small in YFe₂, and in 29 crystals whose d ln m/d ln V was 1 or more, another meta-GGA found no magnetic order in half, and typically differed by a factor of two in the rest; none of those tests used our PAW files with 4f in the core."}, "notes": ["The remaining notes are on the crystal's structure and ground state.", "Tm is calculated as trivalent, with its 4f electrons held in the core, so their moment and levels are left out. Its PAW file is pslibrary's, regenerated with an added f projector that was set by agreement with VASP.", "r²SCAN puts the magnetic metals Cr, Fe and Co too low in energy beside many of their compounds, so one that has been made can seem unstable, most of all where that element is among its competing phases.", "r²SCAN can give a metal moments that are too large, or that the real one lacks, and can choose the wrong order."], "structure": {"cell": {"a": 10.43, "b": 4.122, "c": 7.924, "beta": 108.05}, "sites": [["Tm", "2a", 0, 0, 0], ["Tm", "4i", 0.3734, 0, 0.3089], ["Co", "4i", 0.312, 0, 0.6327], ["Ge", "4i", 0.0937, 0, 0.3999], ["Ge", "4i", 0.2913, 0, 0.9216]], "relaxed_in": "r²SCAN", "starting_structure": "a calculated one from the Open Quantum Materials Database"}, "values": {"log_moment_slope_with_log_volume": 2.23, "hydrostatic_bulk_modulus_GPa": 104}, "ground_state": {"method": "r²SCAN", "program": "our DFT code", "energy_above_hull_meV_per_atom": 1, "magnetic_order_without_4f_moments": "antiferromagnetic"}, "notes_on_the_results": {"notes": ["With 2% less and more volume (steps of 0.02 in ln V), and the shape and atoms relaxed, in the same magnetic order, the pressure changes by +2.17 and −1.99 GPa, which is a bulk modulus of 104 GPa. Each 1% of volume changes a by 0.39%, b by 0.27% and c by 0.34%, and the angles too.", "The integral of the spin density's size, which is 0.33 μB per atom, changes by −4.56% when squeezed and by +4.36% when stretched, so d ln m/d ln V is 2.23."]}, "run_times": {"this_property": ["Our DFT code, r²SCAN relaxation in a fixed cell, 9 runs (18 atoms, 315 k-points, spin-polarised): from 97 s (2 steps) to 4.4 min (4 steps) on 16 vCPUs (AMD EPYC), summing to 25 min."]}}